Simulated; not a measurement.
{"formula": "K2(OH)Br", "space_group": "P2_1/m", "property": "band gap", "method": {"name": "HSE06, without phonons or spin–orbit coupling, but for the values that name the coupling", "program": "dft"}, "structure": {"cell": {"a": 6.71, "b": 4.248, "c": 8.47, "beta": 108.15}, "sites": [["K", "2e", 0.205, 0.25, 0.3818], ["K", "2e", 0.2098, 0.25, 0.966], ["O", "2e", 0.8135, 0.25, 0.8281], ["H", "2e", 0.6622, 0.25, 0.7887], ["Br", "2e", 0.6784, 0.25, 0.3]], "relaxed_in": "r²SCAN", "starting_structure": "a calculated one from the Materials Project"}, "values": {"band_gap_eV": 5.17, "gap_type": "direct", "valence_top_at": "Γ", "conduction_bottom_at": "Γ", "least_direct_gap_eV": 5.17, "band_gap_with_spin_orbit_eV": 5.16}, "ground_state": {"method": "r²SCAN", "program": "dft", "energy_above_hull_meV_per_atom": 3, "band_gap_eV": 4.29, "magnetic_order": "none"}, "notes_on_the_results": {"notes": ["The gap with spin–orbit coupling is HSE06's, less the 0.01 eV that the coupling takes from the gap in r²SCAN on this structure."], "on_the_method": {"known_error": "In our tests on crystals other than halides to which it gave 4 to 6 eV, HSE06 missed 14 measured band gaps by 0.4 eV on average, nearly always too narrow, and 28 edges of absorption by as much, either way."}}, "run_times": {"this_property": ["HSE06 single point with band energies (10 atoms, 30 k-points, bands at 8 k-points): 17 s on 16 vCPUs (AMD EPYC).", "r²SCAN+SOC single point with band energies (10 atoms, 36 k-points, with a search for the band edges over many further k-points): 7 s on 16 vCPUs (AMD EPYC).", "Together these used 6.4 vCPU-minutes.", "Of these, the runs added for a study of the band edges with spin–orbit coupling (methods run: r²SCAN+SOC) used 1.9 vCPU-minutes.", "A calculation may also rest on runs that weren't added for it."]}}